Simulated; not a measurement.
{"formula": "BaMgHgCl6", "space_group": "P312", "property": "band gap", "method": {"name": "HSE06, without phonons or spin–orbit coupling, but for the values that name the coupling", "program": "dft"}, "notes": ["HSE06's band edges were sought on its k-mesh, at points where the ground state's bands lie at or near their edges, and where its own levels pointed to a narrower gap. So a place that symmetry doesn't fix is usually taken from those bands, and is only rough.", "The change that spin–orbit coupling makes to the gap is from HSE06 made self-consistent with it.", "Coordinates of k are in the reciprocal axes of the conventional cell."], "structure": {"cell": {"a": 6.713, "c": 6.542}, "sites": [["Ba", "1a", 0, 0, 0], ["Mg", "1d", "1/3", "2/3", 0.5], ["Hg", "1f", "2/3", "1/3", 0.5], ["Cl", "6l", 0.0183, 0.3785, 0.7248]], "relaxed_in": "r²SCAN+rVV10", "starting_structure": "a calculated one from the Alexandria database"}, "values": {"band_gap_eV": 4.24, "gap_type": "indirect", "valence_top_at": "near k = (0.33, 0.33, 0.14)", "conduction_bottom_at": "Γ", "least_direct_gap_eV": 4.33, "least_direct_gap_at": "near k = (0, 0, 0.03)", "band_gap_with_spin_orbit_eV": 4.2, "least_direct_gap_with_spin_orbit_eV": 4.3}, "ground_state": {"method": "r²SCAN+rVV10", "program": "dft", "energy_above_hull_meV_per_atom": 59, "band_gap_eV": 3.37, "band_gap_with_spin_orbit_eV": 3.33, "magnetic_order": "none"}, "notes_on_the_results": {"on_the_method": {"known_error": "In our tests on ten ionic halides to which it gave 4 to 6 eV, HSE06 was 1.1 to 2.6 eV narrower than the measured band gap."}}, "run_times": {"this_property": ["HSE06 single point with band energies, 2 runs (9 atoms, 3×3×3 k-mesh): 24 s (bands at 2 k-points) and 31 s (bands at 8 k-points) on 16 vCPUs (Intel Xeon).", "HSE06+SOC single point with band energies (9 atoms, 3×3×3 k-mesh, bands at 2 k-points): 5.2 min on 16 vCPUs (Intel Xeon).", "Together these used 99 vCPU-minutes."]}}